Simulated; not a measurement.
{"formula": "Sr2Mn2O4Se", "space_group": "Pnma", "property": "orbital make-up of the electronic states", "method": {"name": "r²SCAN, with Löwdin's projections of the states", "program": "our DFT code", "known_error": "In our tests on 61 crystals, our DFT code and VASP agreed within 0.05 eV on a centre and 1 point on a share nine times in ten, but another choice of orbitals often changes a share by 10 to 60% of itself, and typically moves a centre by 0.1 eV, or by 0.3 for an early metal's d and 0.7 for a metal's p."}, "notes": ["Our DFT code projects the states on free atoms' orbitals, made orthogonal by Löwdin's method, and our own script averages over energy, so counts and shares are approximate.", "A shell's centre is the mean energy of the middle 80% of its filled states, over all its element's atoms, and its marks are the means around their 10% and 90% points. Its count includes its share of the bonds, so a formally empty shell has one too.", "What a shell has below the lowest energy that is counted, as in the 2s bands of N, O and F, is left out, so its count can be short.", "Energies are from the valence-band top, and states are counted down to −12 eV. A shell may have gaps between its marks, so its centre is a mean and needn't be a level. Weight in a distant band can pull a mark far out, and the centre too.", "The shares of the highest filled and the lowest empty state are means over any states that are degenerate with them. Those within 0.3 eV can differ, since a flatter band nearby can outweigh that state.", "The rest of the states lies in shells that aren't named, such as most elements' outer s, or in no orbital, as between the atoms. Most metals' empty p shells aren't projected on, so their neighbours' counts and shares take in part of that weight.", "The empty d shell of Sr is projected on for the shares, and not for the counts.", "The d shell of Sr is wide enough to take in part of the neighbours' states, so its weight in the filled states can be too high.", "These states are calculated without spin–orbit coupling, which would split Se 4p.", "The remaining notes are on the crystal's structure and ground state.", "r²SCAN can choose the wrong magnetic order, or give one to a crystal that really has none."], "caution": "The crystal's structure or ground state is in some doubt; see the notes after the results.", "structure": {"cell": {"a": 9.435, "b": 10.341, "c": 6.287}, "sites": [["Sr", "8d", 0.13, 0.0495, 0.2309], ["Mn", "4c", 0.1168, 0.25, 0.7196], ["Mn", "4c", 0.3786, 0.25, 0.5359], ["O", "8d", 0.0235, 0.1286, 0.8943], ["O", "8d", 0.2304, 0.1267, 0.5733], ["Se", "4c", 0.3888, 0.25, 0.1013]], "relaxed_in": "r²SCAN", "starting_structure": "a calculated one from the Materials Project"}, "values": {"filled_shells": {"Mn 3d": {"electrons_per_atom": 5.0, "centre_eV": -3.25, "lower_mark_eV": -5.5, "upper_mark_eV": -1.2}, "O 2p": {"electrons_per_atom": 5.1, "centre_eV": -3.87, "lower_mark_eV": -5.6, "upper_mark_eV": -1.8}, "Se 4p": {"electrons_per_atom": 5.2, "centre_eV": -1.89, "lower_mark_eV": -3.5, "upper_mark_eV": -0.8}}, "shares_within_0.3_eV_of_the_valence_band_top_percent": {"Se 4p": 41, "Mn 3d": 39, "O 2p": 15, "Sr 4d": 2, "the rest": 3}, "shares_within_0.3_eV_of_the_conduction_band_bottom_percent": {"Mn 3d": 59, "O 2p": 26, "Sr 4d": 7, "Se 4p": 1, "the rest": 7}, "shares_of_the_highest_filled_state_percent": {"Se 4p": 43, "Mn 3d": 36, "O 2p": 16, "Sr 4d": 2, "the rest": 3}, "shares_of_the_lowest_empty_state_percent": {"Mn 3d": 61, "O 2p": 20, "Sr 4d": 11, "Se 4p": 1, "the rest": 7}}, "ground_state": {"method": "r²SCAN", "program": "our DFT code", "energy_above_hull_meV_per_atom": 0, "magnetic_order": "antiferromagnetic"}, "notes_on_the_results": {"notes": ["The remaining notes are on the crystal's structure and ground state.", "Without a U, the gap in r²SCAN of a compound with moments on an open d shell can be several times too narrow."]}, "run_times": {"this_property": ["Our DFT code, r²SCAN single point with density of states, 2 runs (36 atoms, 36 k-points, 324-point k-mesh for the density of states, spin-polarised): 6.7 to 7.3 min each on 16 vCPUs (AMD EPYC).", "Of these, the runs added for the analysis of the shells (methods run: r²SCAN) used 1.8 vCPU-hours.", "Of these, the runs added for the analysis of the band edges (methods run: r²SCAN) used 1.9 vCPU-hours.", "A calculation may also rest on runs that weren't added for it."]}}